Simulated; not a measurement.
{"formula": "Zn2P2S6", "space_group": "C2/m", "property": "the band gap in the modified Becke–Johnson potential, a semilocal stand-in for a hybrid", "method": {"name": "the mBJ potential, starting from the crystal as relaxed in r²SCAN+rVV10", "program": "VASP 6.6.1", "run_in": "mBJ", "in_general": "Tran and Blaha's potential (2009) is made for gaps. It is self-consistent on the ground state's structure and magnetic order, without spin–orbit coupling. In our tests against measured gaps, it erred by 0.2 eV without bias for 29 common s–p semiconductors, where r²SCAN was 0.55 too low. mBJ averaged 0.7 too low for wide-gap insulators, 0.4 for empty d shells and 1.3 for copper(I). Open d shells can be far off. VASP gives the potential and its levels, and our own scripts find the band edges.", "caveats": ["The authors of mBJ fitted its two parameters to the measured band gaps of 23 solids, and this crystal may have been among them."]}, "values": {"band_gap_in_mBJ_in_eV": 3.16, "excess_of_the_least_direct_gap_over_the_band_gap_in_mBJ_in_eV": 0.09}, "structure": {"cell": {"a": 5.946, "b": 10.297, "c": 6.758, "beta": 106.93}, "sites": [["Zn", "4g", 0, 0.1674, 0], ["P", "4i", 0.4434, 0, 0.8303], ["S", "4i", 0.2505, 0, 0.2462], ["S", "8j", 0.2474, 0.3345, 0.2474]], "relaxed_in": "r²SCAN+rVV10", "starting_structure": "a calculated one from the Materials Project"}, "notes_on_the_results": {"notes": ["Band gap in mBJ, by VASP, on the structure that r²SCAN+rVV10 gave: 3.16 eV, indirect, from a point near k = (0.33, 1, −0.42) to Γ. The least direct gap is 3.26 eV, at a point near k = (0.67, 0, −0.53). Here k is in the reciprocal axes of the conventional cell.", "The potential's strength c, which follows from the cell's mean of |∇ρ|/ρ, is 1.26. Becke and Johnson's own potential has c = 1.", "Band gap in r²SCAN+rVV10 itself, by our DFT code in the ground state: 2.51 eV, indirect, from a point near k = (0.33, 1, −0.4) to Γ."]}, "run_times": {"this_calculation": ["VASP, mBJ ground state and band-edge search (10 atoms, 48 k-points): 1.9 min on 16 vCPUs (Intel Xeon)."]}}